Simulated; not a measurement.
{"formula": "Zr8Co2Pd", "space_group": "C2/m", "property": "plasma frequency and Fermi velocity", "method": {"name": "r²SCAN", "program": "The DFT code and BoltzTraP2 26.3.1", "known_error": "In our tests on 28 metals, its plasma frequencies missed the measured ones by 13% in the median and were mostly too high, most of all in the magnets Fe and FeSn, at 1.7 and 2.6 times the measured."}, "notes": ["BoltzTraP2 interpolated the bands from 684 irreducible k-points. The sums over the Fermi surface are at 300 K, without spin–orbit coupling. The plasma frequency is Drude's, unscreened. All electrons are taken to have one mean free path λ, which isn't calculated. Correlations that make electrons heavier are left out.", "The remaining notes are on the crystal's structure and ground state.", "r²SCAN puts the magnetic metals Cr, Fe and Co too low in energy beside many of their compounds, so one that has been made can seem unstable, most of all where that element is among its competing phases."], "values": {"plasma_frequency_eV": 2.25, "rms_fermi_velocity_1e5_m_per_s": 2.17, "resistivity_times_mean_free_path_1e-16_ohm_m2": 22.9, "lowest_plasma_frequency_eV": 2.06, "highest_plasma_frequency_eV": 2.55, "resistivity_times_mean_free_path_along_best_axis_1e-16_ohm_m2": 18.7, "resistivity_times_mean_free_path_along_worst_axis_1e-16_ohm_m2": 26.9}, "structure": {"cell": {"a": 16.806, "b": 4.626, "c": 6.067, "beta": 110.68}, "sites": [["Zr", "4i", 0.0936, 0, 0.4816], ["Zr", "4i", 0.1788, 0, 0.012], ["Zr", "4i", 0.2999, 0, 0.6525], ["Zr", "4i", 0.4675, 0, 0.2284], ["Co", "4i", 0.3313, 0, 0.264], ["Pd", "2a", 0, 0, 0]], "relaxed_in": "r²SCAN", "starting_structure": "a calculated one from the Alexandria database"}, "ground_state": {"method": "r²SCAN", "program": "dft", "energy_above_hull_meV_per_atom": 84, "magnetic_order": "none"}, "notes_on_the_results": {"notes": ["The plasma frequency is 2.55 eV at 21° from [10−1], 2.10 at 31° from [101] and 2.06 along b, with a root mean square of 2.25. On their own k-mesh, these sums have 0.82 states per eV and atom at the Fermi level.", "The resistivity times λ is 18.7 × 10⁻¹⁶ Ω m² at 19° from [10−1], 24.7 at 33° from [101] and 26.9 along b, with a harmonic mean of 22.9."]}, "run_times": {"this_property": ["r²SCAN single point with band energies, 5 runs (11 atoms, 200 k-points): from 20 s (bands at 304 k-points) to 30 s (bands at 684 k-points) on 16 vCPUs, summing to 2.0 min.", "BoltzTraP2, band interpolation and Boltzmann transport, 3 runs (11 atoms, 9 bands): from 3 s (94 irreducible k-points) to 4 s (684 irreducible k-points) on 4 vCPUs (Intel Xeon), summing to 10 s.", "Together these used 33 vCPU-minutes."]}}